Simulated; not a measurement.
{"formula": "LaZrGe", "space_group": "P4/nmm", "property": "magnetic moments under pressure", "method": {"name": "r²SCAN, from cells of slightly less and more volume with the shape and atoms relaxed, at 0 K", "program": "dft", "known_error": "In our tests of r²SCAN on three strongly magnetic metals, the net moment's fall with pressure was within 12% of the measured one in two of them, but three times too small in YFe₂, and in 29 crystals whose d ln m/d ln V was 1 or more, another meta-GGA found no magnetic order in half, and typically differed by a factor of two in the rest."}, "notes": ["The remaining notes are on the crystal's structure and ground state.", "r²SCAN can give a metal moments that are too large, or that the real one lacks, and can choose the wrong order."], "caution": "Some of these results are doubtful; see the notes after them.", "structure": {"origin_choice": 2, "cell": {"a": 4.315, "c": 8.367}, "sites": [["La", "2c", 0.25, 0.25, 0.3523], ["Zr", "2a", 0.75, 0.25, 0], ["Ge", "2c", 0.25, 0.25, 0.7674]], "relaxed_in": "r²SCAN", "starting_structure": "a calculated one from the Alexandria database"}, "values": {"log_moment_slope_with_log_volume": 1.43, "hydrostatic_bulk_modulus_GPa": 64.7}, "ground_state": {"method": "r²SCAN", "program": "dft", "energy_above_hull_meV_per_atom": 41, "magnetic_order": "antiferromagnetic", "kind_of_order_is_decided_in_this_method": false}, "notes_on_the_results": {"notes": ["With 2% less and more volume (steps of 0.02 in ln V), and the shape and atoms relaxed, in the same magnetic order, the pressure changes by +1.35 and −1.24 GPa, which is a bulk modulus of 64.7 GPa. Each 1% of volume changes a by 0.28% and c by 0.45%.", "The integral of the spin density's size, which is 0.39 μB per atom, changes by −2.96% when squeezed and by +2.75% when stretched, so d ln m/d ln V is 1.43.", "Its elastic constants didn't settle whether the structure is mechanically stable, and these results are for it with its symmetry kept.", "The remaining notes are on the crystal's structure and ground state.", "The magnetic order is undecided, since the lowest states are too close to rank with confidence."]}, "run_times": {"this_property": ["r²SCAN relaxation in a fixed cell, 7 runs (12 atoms, 256 k-points, spin-polarised): from 40 s (2 steps) to 2.4 min (4 steps) on 16 vCPUs (Intel Xeon), summing to 9.1 min."]}}